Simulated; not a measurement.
{"material": "P6₃/mmc V₂AlC(0001) on Fd-3m LuIr₂(111)", "family": "joints between two conductors", "design": {"substrate": "LuIr2", "film": "V2AlC", "fit": 1}, "method": "One abrupt interface between two stoichiometric slabs in vacuum, at 0 K, with the film strained to the substrate. Indices are on the axes of each space group's standard setting. Each crystal was relaxed beforehand in r²SCAN+rVV10 in VASP. The learned potential PET-MAD ranked its faces and endings, and with D3 chose the arrangement, and but for magnetic metals and some other magnets set the film's thinning and inner displacements and each slab's far face, which DFT holds as they are. r²SCAN+rVV10 in our DFT code (PAW, 480 eV, dipole correction) relaxed up to 6 Å on each side of the interface, and the same atoms of each slab alone, for up to three pairs of endings. The values are those of the pair with the highest work of separation less the cost of its two cuts, which is the potential's less what the bare slabs gain in DFT.", "check_against_measurements": {"summary": "The works were compared with published values for 30 pairs. The 6 pairs of solid elements, whose values rest on estimated surface energies, were 0.27 J/m² off (root mean square), but the 24 of a metal on a carbide, nitride or boride, mostly measured as liquid drops and then raised by 28% (the median by which the solid metals' calculated surface energies exceed their liquids' measured surface tensions), were 1.3 J/m² too high on average, and their differences hardly beat predicting none (1.15 against 1.26 J/m²). The work functions of 41 faces, nearly all of elements, were 0.31 eV off, and 0.11 eV too low on average. Works between other compounds, and the distance, are unchecked. About a fifth of the library was added after this comparison: most of its magnets, ordered alloys and semimetals, every crystal of over 24 atoms, and those with Pr, Nd or a noble gas.", "properties": {"work of separation": {"bar": "missed, with an error in a change of 1.18 J/m², against a bar of 0.45 and 1.44 for predicting no change", "least_change_taken_as_resolved": "1.45 J/m²"}, "contact potential": {"bar": "missed, with an error in a change of 0.41 eV, against a bar of 0.30 and 0.82 for predicting no change", "least_change_taken_as_resolved": "0.45 eV"}}}, "known_limit": "Where our DFT code holds a lanthanide's 4f shell in the core, it uses pslibrary's PAW files with an added f projector. That projector was set by agreement with VASP, so a repeat in VASP isn't wholly independent.", "warnings": ["The 4f electrons of Lu are held in the core, as for a trivalent atom, by pslibrary's PAW files with an added f projector that was set by agreement with VASP.", "Nothing tests how far the two crystals would react in time, or whether this interface could be grown. Other faces, endings or oxygen contents can give very different values."], "substrate": {"formula": "LuIr2", "space_group": "Fd-3m", "lattice_lengths_A": [7.431, 7.431, 7.431], "face": "(111)", "cells_in_the_ending": 1, "outer_planes_before_relaxing": "Ir₃, Lu at 1.6 Å, Ir at 2.1 Å, Lu at 2.7 Å", "on_the_relaxed_bare_face": "each element's outermost atom lies at a depth of 0.0 Å for Ir and 1.2 Å for Lu", "bare_work_function_eV": 5.51}, "film": {"formula": "V2AlC", "space_group": "P6_3/mmc", "lattice_lengths_A": [2.88, 2.88, 13.097], "face": "(0001)", "cells_in_the_ending": 1, "outer_planes_before_relaxing": "V, C at 1.1 Å, V at 2.3 Å", "on_the_relaxed_bare_face": "each element's outermost atom lies at a depth of 0.0 Å for V, 1.0 Å for C and 4.3 Å for Al", "note": "The lattice lengths are the unstrained crystal's, and the bare levels the strained film's.", "bare_work_function_eV": 4.86}, "fit": "13 cells of V₂AlC(0001) on 4 of LuIr₂(111), with [2-750] along [10-1], in 95.6 Å² and 176 atoms; the film is strained by +1.2% and +1.2% in the plane and −0.8% along its normal", "values": {"work_of_separation_J_per_m2": 5.34, "shortest_distance_across_A": 2.39, "contact_potential_eV": -0.65}, "standard_errors": {}, "definitions": {"work_of_separation_J_per_m2": "The energy to part the interface into two relaxed slabs, with the film still strained.", "shortest_distance_across_A": "The shortest distance between an atom of the substrate and one of the film.", "contact_potential_eV": "The film's work function less the substrate's, on the bare faces that join."}, "search": ["the learned potential PET-MAD, with D3's dispersion, relaxed 96 placings of 6 pairs of endings, and has a work of separation of 6.25 J/m² for this one", "LuIr₂ ends, before relaxing and in one cell of its face, in Ir₃, Lu at 1.6 Å, Ir at 2.1 Å, Lu at 2.7 Å", "V₂AlC ends, before relaxing and in one cell of its face, in V, C at 1.1 Å, V at 2.3 Å"], "other_endings": ["in the same DFT with V₂AlC ending in Al, V at 2.1 Å, which ranks 0.85 J/m² behind: contact potential −1.27 eV and work of separation 4.44 J/m², with a bare work function of 4.24 eV for V₂AlC and Al–Ir nearest across (its joined cell's furthest atom, of Al, moved 0.39 Å)"], "bonding": "shortest distance across 2.39 Å (V–Ir, the film's atom first); contacts within 1.17 times their covalent radii and 0.7 Å of both atoms' shortest: V–Ir 31.4 per nm² at 2.39–2.99 Å, V–Lu 1.0 per nm² at 3.46 Å", "structure": {"cell_A": [[10.508, 0.0, 0.0], [-5.254, 9.101, 0.0], [0.0, 0.0, 38.4]], "symbols": "Lu Ir Lu Ir Ir Ir Lu Ir Lu Ir Ir Ir Lu Ir Lu Ir Ir Ir Lu Ir Lu Ir Ir Ir Lu Ir Lu Ir Ir Ir Lu Ir Lu Ir Ir Ir Lu Ir Lu Ir Ir Ir Lu Ir Lu Ir Ir Ir Lu Ir Lu Ir Ir Ir Lu Ir Lu Ir Ir Ir Lu Ir Lu Ir Ir Ir Lu Ir Lu Ir Ir Ir Al V C V Al V C V Al V C V Al V C V Al V C V Al V C V Al V C V Al V C V Al V C V Al V C V Al V C V Al V C V Al V C V Al V C V Al V C V Al V C V Al V C V Al V C V Al V C V Al V C V Al V C V Al V C V Al V C V Al V C V Al V C V Al V C V", "substrate_atoms": 72, "positions_from_the_learned_potential_A": [[2.63, 1.52, 7.16], [5.25, 9.1, 7.49], [0.0, 3.03, 8.25], [3.96, 0.74, 9.71], [1.3, 0.75, 9.71], [2.64, 3.05, 9.7], [0.0, 3.03, 11.39], [2.63, 1.52, 11.83], [0.0, 0.0, 12.39], [1.33, 2.27, 14.02], [-1.3, 2.27, 14.02], [2.64, 0.0, 14.01], [10.47, 0.01, 15.56], [-0.03, 3.16, 16.12], [2.63, 1.51, 16.78], [-1.22, 3.97, 18.33], [1.46, 3.95, 18.15], [0.14, 1.67, 18.23], [-0.0, 6.07, 7.16], [7.88, 4.55, 7.49], [-2.62, 7.58, 8.25], [1.33, 5.29, 9.71], [-1.33, 5.3, 9.71], [0.01, 7.6, 9.7], [-2.63, 7.58, 11.39], [0.0, 6.07, 11.83], [-2.63, 4.55, 12.39], [-1.32, 6.81, 14.03], [6.54, 6.84, 13.95], [0.03, 4.56, 13.95], [-2.62, 4.55, 15.58], [-2.72, 7.5, 16.12], [-0.05, 6.09, 16.86], [-4.16, 8.38, 18.15], [-1.53, 8.38, 18.24], [-2.83, 6.05, 18.32], [7.88, 1.52, 7.16], [0.0, 9.1, 7.49], [5.26, 3.03, 8.25], [9.21, 0.74, 9.71], [6.55, 0.75, 9.71], [7.89, 3.05, 9.7], [5.26, 3.03, 11.39], [7.88, 1.52, 11.83], [5.25, -0.0, 12.39], [6.59, 2.27, 13.96], [3.95, 2.27, 14.0], [7.9, 0.01, 14.01], [0.0, 9.07, 15.56], [5.37, 2.99, 16.11], [7.92, 1.54, 16.85], [4.01, 3.6, 18.23], [6.68, 3.61, 18.33], [5.31, 1.31, 18.14], [5.25, 6.07, 7.16], [2.63, 4.55, 7.49], [2.63, 7.58, 8.25], [6.59, 5.29, 9.71], [3.93, 5.3, 9.71], [5.26, 7.6, 9.7], [2.63, 7.58, 11.39], [5.26, 6.07, 11.83], [2.63, 4.55, 12.39], [3.93, 6.8, 14.03], [1.29, 6.85, 14.02], [5.26, 4.56, 14.02], [2.65, 4.57, 15.56], [2.62, 7.59, 16.17], [5.25, 6.01, 16.84], [1.17, 8.09, 18.32], [3.79, 8.6, 18.32], [2.91, 6.08, 18.32], [3.85, 2.69, 31.24], [3.44, 4.32, 29.05], [5.05, 3.85, 27.94], [3.84, 2.68, 26.82], [3.44, 4.32, 24.68], [3.82, 2.68, 22.51], [5.03, 3.9, 21.46], [3.36, 4.36, 20.39], [1.82, 4.79, 31.24], [1.42, 6.42, 29.05], [3.03, 5.95, 27.94], [1.82, 4.78, 26.82], [1.42, 6.42, 24.68], [1.79, 4.76, 22.53], [3.01, 5.98, 21.49], [1.4, 6.43, 20.31], [1.02, 1.99, 31.24], [0.61, 3.62, 29.05], [2.22, 3.15, 27.94], [1.01, 1.98, 26.82], [0.61, 3.62, 24.68], [1.02, 1.96, 22.51], [2.2, 3.12, 21.39], [0.52, 3.56, 20.33], [-0.2, 6.89, 31.24], [-0.6, 8.52, 29.05], [1.01, 8.05, 27.94], [-0.2, 6.88, 26.82], [-0.61, 8.52, 24.68], [-0.18, 6.87, 22.54], [1.05, 8.06, 21.49], [-0.53, 8.56, 20.39], [-1.0, 4.09, 31.24], [-1.41, 5.72, 29.05], [0.2, 5.25, 27.94], [-1.01, 4.08, 26.82], [-1.41, 5.72, 24.68], [-1.02, 4.07, 22.55], [0.2, 5.23, 21.43], [-1.41, 5.69, 20.32], [8.7, 1.29, 31.24], [8.29, 2.92, 29.05], [-0.61, 2.45, 27.94], [8.69, 1.28, 26.82], [8.29, 2.92, 24.68], [8.67, 1.28, 22.54], [-0.64, 2.41, 21.46], [8.26, 2.93, 20.32], [-2.22, 8.99, 31.24], [2.63, 1.52, 29.05], [4.24, 1.05, 27.94], [-2.22, 8.98, 26.82], [2.63, 1.52, 24.68], [-2.21, 9.0, 22.52], [4.23, 1.09, 21.39], [2.63, 1.51, 20.19], [-3.03, 6.19, 31.24], [-3.43, 7.82, 29.05], [-1.82, 7.35, 27.94], [-3.03, 6.18, 26.82], [-3.43, 7.82, 24.68], [-3.02, 6.19, 22.55], [-1.76, 7.35, 21.46], [-3.35, 7.77, 20.33], [6.67, 3.39, 31.24], [6.27, 5.02, 29.05], [-2.63, 4.55, 27.94], [6.67, 3.38, 26.82], [6.27, 5.02, 24.68], [6.66, 3.4, 22.55], [7.88, 4.55, 21.44], [6.28, 5.04, 20.31], [5.87, 0.59, 31.24], [5.46, 2.22, 29.05], [7.07, 1.75, 27.94], [5.86, 0.58, 26.82], [5.46, 2.22, 24.68], [5.86, 0.62, 22.53], [7.06, 1.76, 21.43], [5.46, 2.32, 20.33], [5.46, 8.29, 31.24], [-0.2, 0.82, 29.05], [1.42, 0.35, 27.94], [5.46, 8.28, 26.82], [-0.2, 0.82, 24.68], [5.49, 8.27, 22.53], [1.46, 0.34, 21.4], [-0.21, 0.73, 20.39], [4.65, 5.49, 31.24], [4.25, 7.12, 29.05], [5.86, 6.65, 27.94], [4.65, 5.48, 26.82], [4.24, 7.12, 24.68], [4.65, 5.51, 22.54], [5.88, 6.66, 21.43], [4.24, 7.1, 20.31], [2.63, 7.59, 31.24], [7.48, 0.12, 29.05], [3.84, 8.75, 27.94], [2.63, 7.58, 26.82], [7.48, 0.12, 24.68], [2.63, 7.58, 22.56], [3.83, 8.72, 21.49], [7.5, 0.12, 20.31]], "relaxed_positions_A": [[2.63, 1.52, 7.16], [5.25, 9.1, 7.49], [0.0, 3.03, 8.25], [3.96, 0.74, 9.71], [1.3, 0.75, 9.71], [2.64, 3.05, 9.7], [0.0, 3.03, 11.39], [2.63, 1.52, 11.83], [0.0, 0.0, 12.39], [1.32, 2.29, 14.01], [-1.32, 2.27, 14.03], [2.6, 0.01, 14.01], [10.47, 0.01, 15.56], [-0.01, 3.16, 16.1], [2.61, 1.53, 16.78], [-1.21, 4.02, 18.33], [1.48, 3.95, 18.14], [0.11, 1.68, 18.21], [-0.0, 6.07, 7.16], [7.88, 4.55, 7.49], [-2.62, 7.58, 8.25], [1.33, 5.29, 9.71], [-1.33, 5.3, 9.71], [0.01, 7.6, 9.7], [-2.63, 7.58, 11.39], [0.0, 6.07, 11.83], [-2.63, 4.55, 12.39], [-1.3, 6.84, 14.03], [6.56, 6.82, 13.94], [-0.01, 4.57, 13.94], [-2.64, 4.56, 15.62], [-2.73, 7.52, 16.1], [-0.03, 6.11, 16.88], [-4.17, 8.42, 18.15], [-1.55, 8.38, 18.24], [-2.88, 6.05, 18.33], [7.88, 1.52, 7.16], [0.0, 9.1, 7.49], [5.26, 3.03, 8.25], [9.21, 0.74, 9.71], [6.55, 0.75, 9.71], [7.89, 3.05, 9.7], [5.26, 3.03, 11.39], [7.88, 1.52, 11.83], [5.25, 0.0, 12.39], [6.58, 2.27, 13.95], [3.94, 2.27, 14.0], [7.88, 0.01, 14.01], [-0.01, 9.09, 15.56], [5.37, 2.99, 16.09], [7.91, 1.53, 16.86], [4.01, 3.62, 18.2], [6.7, 3.57, 18.34], [5.26, 1.3, 18.13], [5.25, 6.07, 7.16], [2.63, 4.55, 7.49], [2.63, 7.58, 8.25], [6.59, 5.29, 9.71], [3.93, 5.3, 9.71], [5.26, 7.6, 9.7], [2.63, 7.58, 11.39], [5.26, 6.07, 11.83], [2.63, 4.55, 12.39], [3.94, 6.81, 14.02], [1.29, 6.84, 14.02], [5.23, 4.56, 14.03], [2.64, 4.58, 15.56], [2.63, 7.59, 16.14], [5.24, 6.04, 16.87], [1.18, 8.11, 18.33], [3.77, 8.59, 18.33], [2.89, 6.09, 18.33], [3.86, 2.68, 31.27], [3.45, 4.31, 29.07], [5.06, 3.84, 27.96], [3.85, 2.68, 26.85], [3.45, 4.31, 24.71], [3.83, 2.68, 22.54], [5.04, 3.88, 21.47], [3.4, 4.37, 20.38], [1.83, 4.78, 31.27], [1.43, 6.41, 29.07], [3.04, 5.94, 27.96], [1.83, 4.78, 26.85], [1.43, 6.41, 24.71], [1.8, 4.75, 22.56], [3.02, 5.97, 21.5], [1.39, 6.43, 20.35], [1.03, 1.98, 31.27], [0.62, 3.61, 29.07], [2.23, 3.14, 27.96], [1.02, 1.98, 26.85], [0.62, 3.61, 24.71], [1.03, 1.96, 22.54], [2.22, 3.12, 21.4], [0.52, 3.56, 20.33], [-0.19, 6.88, 31.27], [-0.59, 8.51, 29.07], [1.02, 8.04, 27.96], [-0.19, 6.88, 26.85], [-0.6, 8.51, 24.71], [-0.18, 6.86, 22.58], [1.06, 8.05, 21.51], [-0.53, 8.52, 20.39], [-0.99, 4.08, 31.27], [-1.4, 5.71, 29.07], [0.21, 5.24, 27.96], [-1.0, 4.08, 26.85], [-1.4, 5.71, 24.71], [-1.01, 4.07, 22.56], [0.2, 5.22, 21.44], [-1.39, 5.7, 20.32], [8.71, 1.28, 31.27], [8.3, 2.91, 29.07], [-0.6, 2.44, 27.96], [8.7, 1.28, 26.85], [8.3, 2.91, 24.71], [8.69, 1.27, 22.57], [-0.62, 2.4, 21.47], [8.28, 2.9, 20.32], [-2.21, 8.98, 31.27], [2.64, 1.51, 29.07], [4.25, 1.04, 27.96], [-2.21, 8.98, 26.85], [2.64, 1.51, 24.71], [-2.2, 8.99, 22.54], [4.25, 1.07, 21.41], [2.64, 1.5, 20.24], [-3.02, 6.18, 31.27], [-3.42, 7.81, 29.07], [-1.81, 7.34, 27.96], [-3.02, 6.18, 26.85], [-3.42, 7.81, 24.71], [-3.01, 6.17, 22.56], [-1.77, 7.34, 21.48], [-3.35, 7.75, 20.34], [6.68, 3.38, 31.27], [6.28, 5.01, 29.07], [-2.62, 4.54, 27.96], [6.68, 3.38, 26.85], [6.28, 5.01, 24.71], [6.68, 3.39, 22.56], [7.89, 4.54, 21.42], [6.28, 5.03, 20.32], [5.88, 0.58, 31.27], [5.47, 2.21, 29.07], [7.08, 1.74, 27.96], [5.87, 0.58, 26.85], [5.47, 2.21, 24.71], [5.86, 0.61, 22.56], [7.07, 1.76, 21.44], [5.48, 2.31, 20.34], [5.47, 8.28, 31.27], [-0.19, 0.81, 29.07], [1.42, 0.34, 27.96], [5.47, 8.28, 26.85], [-0.19, 0.81, 24.71], [5.5, 8.26, 22.56], [1.45, 0.34, 21.41], [-0.22, 0.74, 20.39], [4.66, 5.48, 31.27], [4.26, 7.11, 29.07], [5.87, 6.64, 27.96], [4.66, 5.48, 26.85], [4.25, 7.11, 24.71], [4.66, 5.49, 22.57], [5.89, 6.65, 21.44], [4.25, 7.08, 20.35], [2.64, 7.58, 31.27], [7.49, 0.11, 29.07], [3.85, 8.74, 27.96], [2.64, 7.58, 26.85], [7.49, 0.11, 24.71], [2.64, 7.57, 22.59], [3.84, 8.71, 21.51], [7.52, 0.12, 20.36]], "largest_force_eV_per_A": 0.035}, "run_times": ["structure search with the learned potential PET-MAD and D3 (176 atoms): 552 s on 16 vCPUs (AMD EPYC).", "r²SCAN+rVV10 relaxation of a slab in our DFT code, 3 runs (72 to 176 atoms): 254 to 4,393 s each on 16 vCPUs (AMD EPYC, Intel Xeon).", "r²SCAN+rVV10 single point of a slab in our DFT code, 2 runs (176 atoms): 869 to 1,358 s each on 60 vCPUs (AMD EPYC, Intel Xeon).", "r²SCAN+rVV10 single point of a slab in our DFT code (72 atoms): 308 s on 16 vCPUs (AMD EPYC).", "r²SCAN+rVV10 relaxation of a slab in our DFT code, 2 runs (104 atoms): 48 to 90 s each on 16 vCPUs (AMD EPYC, Intel Xeon).", "r²SCAN+rVV10 single point of a slab in our DFT code, 2 runs (104 atoms): 31 to 226 s each on 16 vCPUs (AMD EPYC, Intel Xeon)."]}